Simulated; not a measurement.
{"formula": "PuWC2", "space_group": "Pnma", "property": "electric field gradients and quadrupole couplings", "method": {"name": "r²SCAN", "program": "dft", "known_error": "In our tests on 74 crystals, none a known magnet or with a U, 83 quadrupole couplings lay typically 10% from the measured ones, but small ones can be far off, and in four salts with nearly degenerate d orbitals Fe's Mössbauer splittings were mostly 1.6 to 3 times too large."}, "notes": ["The gradients are for atoms at rest. Vzz is the tensor's principal value of largest size. A site's number counts its element's sites in the structure's order.", "Spin–orbit coupling is left out, which can move the gradients at and beside Pu and W. In our tests it moved some heavy elements' by next to nothing, and Bi's in Bi₂Se₃ by over half.", "We haven't compared a gradient at W with measurement, so the known error doesn't cover it.", "The gradients are those of the magnetic state, whose order, uneven filling of the orbitals or slight distortion can give a site a gradient or an asymmetry that the structure's symmetry forbids. Where it makes a site's atoms differ, the largest is given.", "The remaining notes are on the crystal's structure and ground state.", "A partly filled 5f shell has several states in r²SCAN, and a calculation can end in one that is up to 0.1 eV per atom above the lowest, with another gap and another ranking of the magnetic orders. In our tests, r²SCAN's volumes for metals with moments on plutonium ran from 6% too small to 10% too large.", "The ground state's moments on plutonium are the spins alone, without the orbital moments that spin–orbit coupling brings. The real moments on plutonium, and their order, may be quite different, and in many such metals they vanish.", "DFT can miss strong correlation in the 5f bands of plutonium, so the real states at the Fermi level may be quite different.", "r²SCAN can give a metal moments that are too large, or that the real one lacks, and can choose the wrong order."], "caution": "Some of these results are doubtful; see the notes after them.", "values": {"sites": {"Pu": {"Vzz_1e21_V_per_m2": null}, "W": {"Vzz_1e21_V_per_m2": 17.9, "asymmetry": 0.7}, "C1": {"Vzz_1e21_V_per_m2": -1.2, "asymmetry": 0.32, "Vzz_axis": "towards a neighbouring W"}, "C2": {"Vzz_1e21_V_per_m2": 0.89, "asymmetry": 0.66, "Vzz_axis": "along c"}}}, "structure": {"cell": {"a": 5.735, "b": 3.37, "c": 10.805}, "sites": [["Pu", "4c", 0.0775, 0.25, 0.1392], ["W", "4c", 0.4134, 0.25, 0.8944], ["C", "4c", 0.1661, 0.25, 0.7493], ["C", "4c", 0.2254, 0.25, 0.4833]], "relaxed_in": "r²SCAN", "starting_structure": "a calculated one from the Materials Project"}, "ground_state": {"method": "r²SCAN", "program": "dft", "energy_above_hull_meV_per_atom": 0, "magnetic_order": "antiferromagnetic"}, "notes_on_the_results": {"notes": ["In 10²¹ V/m², Vzz comes out as +4.47 (asymmetry 0.65) at Pu. That isn't given as a value, since the f shell may be partly filled, and this calculation can't be relied on for which of its orbitals are filled.", "By Löwdin's projections, C1's p orbital along the axis of Vzz holds 1.13 electrons, and the two across it 1.04 each on average; C2's p orbital along the axis of Vzz holds 1.04 electrons, and the two across it 1.12 each on average. These counts move charge from anions to cations, so they compare only between sites with like neighbours, and to about 0.03 electron. In our tests an imbalance of under 0.2 electron followed the gradient poorly.", "At W, a coarser mesh of k-points may change the gradient by up to a quarter, or by 0.04 × 10²¹ V/m² where it is small.", "The remaining notes are on the crystal's structure and ground state.", "Spin–orbit coupling takes the ground state's density of states at the Fermi level from 0.20 to 0.32 per eV per atom."]}, "run_times": {"this_property": ["r²SCAN single point with electric field gradients, 2 runs (16 atoms, spin-polarised): 2.0 min (448 k-points) and 4.5 min (896 k-points) on 16 vCPUs (AMD EPYC).", "r²SCAN single point (16 atoms, 448 k-points, spin-polarised): 2.5 min on 16 vCPUs (AMD EPYC).", "Together these used 2.4 vCPU-hours."]}}